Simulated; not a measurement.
{"formula": "TiRu", "space_group": "Pm-3m", "property": "relaxed structure and ground state", "method": {"name": "optB88-vdW", "program": "VASP 6.6.1", "in_general": "The crystal is relaxed with density functional theory in VASP, a plane-wave PAW code, using optB88-vdW, a nonlocal van der Waals functional, with spin. DFT starts from a learned potential's guess (PET-MAD or PET-OMat) where that lies near the starting structure, and from the starting structure too where the guess goes far. A few collinear magnetic orders are tried wherever a moment survives, and the relaxation keeps the starting symmetry unless such an order lowers it. All this is at 0 K, for perfectly ordered crystals, without zero-point energy, spin–orbit coupling or a Hubbard U. VASP gives the energies, forces and stresses, and our own optimiser moves the atoms and the cell, with the stress corrected for the finite cutoff."}, "values": {"volume_Å3_per_atom": 14.54, "density_g_per_cm3": 8.5, "formation_energy_eV_per_atom": -0.778, "band_gap_eV": 0.0, "magnetic_order": "none"}, "structure": {"cell": {"a": 3.075}, "sites": [["Ti", "1a", 0, 0, 0], ["Ru", "1b", 0.5, 0.5, 0.5]], "relaxed_in": "optB88-vdW", "starting_structure": "a measured one from the Crystallography Open Database", "before_relaxation": {"space_group": "Pm-3m", "cell": {"a": 3.07}, "sites": [["Ti", "1a", 0, 0, 0], ["Ru", "1b", 0.5, 0.5, 0.5]]}}, "measured": ["Measured at an unlisted temperature: a = 3.070 Å (Russian Metallurgy, page 155, 1973; COD 1537946). The relaxed volume is 0.5% larger."], "notes_on_the_results": {"notes": ["Relaxed TiRu: space group Pm-3m, 2 atoms in the primitive cell, 14.54 Å³ per atom, 8.50 g/cm³", "Neighbours: Ti has 8 Ru at 2.66 Å and 6 Ti at 3.08 Å. Ru has 8 Ti at 2.66 Å and 6 Ru at 3.08 Å.", "Formation energy: −0.778 eV per atom, from hcp Ti (space group P6_3/mmc) and hcp Ru (space group P6_3/mmc).", "Magnetism: no moments. No lower state came from starting with parallel spins.", "Band gap (optB88-vdW): none, so it is a metal. Its electrons could fill whole bands, but these overlap the next by at least 1.55 eV. The density of states at the Fermi level, averaged over about 0.1 eV, is 0.27 per eV per atom."]}, "run_times": {"this_calculation": ["VASP, optB88-vdW single point, 3 runs (2 atoms, light settings): from 10 s (1,372 k-points) to 27 s (256 k-points, spin-polarised) on 16 vCPUs (AMD EPYC), summing to 55 s.", "The learned potential PET-OMat, finite-difference Hessian to precondition DFT's relaxation, 2 runs (2 atoms): 15 to 16 s each on 4 vCPUs (AMD EPYC).", "VASP, optB88-vdW relaxation, 2 runs (2 atoms, 3 steps): 29 s (1,458 k-points) and 53 s (3,456 k-points) on 16 vCPUs (AMD EPYC).", "VASP, optB88-vdW single point with band energies (2 atoms, 1,458 k-points, bands at 140 k-points): 22 s on 16 vCPUs (AMD EPYC).", "Together these used 44 vCPU-minutes."]}}